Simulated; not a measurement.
{"formula": "LaPt4Ga2Al", "space_group": "R-3m", "property": "relaxed structure and formation energy", "method": {"name": "r²SCAN", "program": "our DFT code", "known_error": "On alloys and other crystals with few anions or none in our tests, it missed measured formation enthalpies by 0.05 eV per atom and volumes by 1.5% on average. Its competing phases and elements may have used any of our builds. Put on one zero, their energies agreed within 0.13 meV per atom in nine of ten, but about one magnetic run in fifty ended in another state."}, "notes": ["A learned potential took the relaxation's first steps, and DFT finished it. No distortion of lower symmetry was looked for, except any that an order of spins or orbitals brings, so the crystal may be unstable against one.", "The values with spin–orbit coupling rest on a further run, with no atom moved. All the others leave it out. In our tests on six compounds, our DFT code and VASP differed by 0.01 eV per atom on average in the coupling's effect on the formation energy.", "The hull is built from a list of measured and predicted phases of these elements, in the same method. Most of those were relaxed by a learned potential and then loosely by DFT, which in a few left the potential's cell as it was.", "In our tests the cohesive energies of 22 transition metals missed by 0.4 eV per atom on average, and a compound carries its elements' errors in proportion.", "The states at the Fermi level are averaged over about 0.1 eV.", "A label such as Pt1 counts that element's sites, in the structure's order.", "The formation energy is relative to double hcp La, fcc Pt, α-Ga and fcc Al.", "Our list of phases has no other structure of this formula, so none was compared."], "structure": {"cell": {"a": 4.289, "c": 26.783}, "sites": [["La", "3a", 0, 0, 0], ["Pt", "6c", 0, 0, 0.1377], ["Pt", "6c", 0, 0, 0.4069], ["Ga", "6c", 0, 0, 0.2425], ["Al", "3b", 0, 0, 0.5]], "relaxed_in": "r²SCAN", "before_relaxation": {"source": "a calculated one from the Alexandria database", "space_group": "R-3m", "cell": {"a": 4.34, "c": 26.628}, "sites": [["La", "3a", 0, 0, 0], ["Pt", "6c", 0, 0, 0.1374], ["Pt", "6c", 0, 0, 0.4056], ["Ga", "6c", 0, 0, 0.2436], ["Al", "3b", 0, 0, 0.5]]}}, "values": {"formation_energy_eV_per_atom": -0.997, "energy_above_hull_meV_per_atom": 40, "cohesive_energy_eV_per_atom": 5.49, "band_gap_eV": 0.0, "states_at_fermi_level_per_eV_per_atom": 0.25, "unenhanced_sommerfeld_coefficient_mJ_per_K2_per_mol_of_atoms": 0.59, "density_g_per_cm3": 12.68, "volume_Å3_per_atom": 17.78, "magnetic_order": "none", "formation_energy_with_spin_orbit_eV_per_atom": -0.966, "band_gap_with_spin_orbit_eV": 0.0, "states_at_fermi_level_with_spin_orbit_per_eV_per_atom": 0.26, "dimensions_of_bonding": 3, "is_polar": false, "nearest_neighbours_Å": {"Pt–Al": 2.49, "Pt–Ga": 2.52, "La–Pt": 3.16}, "neighbours": {"La": "6 Pt at 3.16 Å and 6 Ga at 3.47 Å", "Pt1": "3 Al at 2.60 Å, 4 Ga (3 at 2.78 and 1 at 2.81 Å) and 6 Pt (3 at 2.92 and 3 at 3.01 Å)", "Pt2": "1 Al at 2.49 Å, 3 Ga at 2.52 Å, 3 Pt at 3.01 Å and 3 La at 3.16 Å", "Ga": "7 Pt (3 at 2.52, 3 at 2.78 and 1 at 2.81 Å), 3 Al at 3.20 Å and 3 La at 3.47 Å", "Al": "8 Pt (2 at 2.49 and 6 at 2.60 Å) [cube]"}, "lowest_mixture_of_other_formulas": [{"formula": "LaPt3Ga2", "space_group": "P6/mmm", "share_of_atoms": 0.75, "formation_energy_eV_per_atom": -1.013, "structure_is_from": "the Materials Project"}, {"formula": "PtAl", "space_group": "P2_13", "share_of_atoms": 0.25, "formation_energy_eV_per_atom": -1.11, "structure_is_from": "the Materials Project"}], "energy_above_that_mixture_meV_per_atom": 40}, "notes_on_the_results": {"notes": ["No lower state came from starting with parallel spins."]}, "run_times": {"relaxation_and_ground_state": ["The learned potential PET-MAD, first guess at the structure, which DFT may not use (8 atoms): 13 s on 4 vCPUs (Intel Xeon).", "Our DFT code, r²SCAN single point, 5 runs (8 atoms): from 12 s (256 k-points, light settings) to 25 s (722 k-points) on 4 vCPUs (Intel Xeon), summing to 88 s.", "Our DFT code, r²SCAN relaxation (8 atoms, 338 k-points, 6 steps): 9 s on 16 vCPUs (AMD EPYC).", "Our DFT code, r²SCAN single point with band energies (8 atoms, 392 k-points, bands at 156 k-points): 9 s on 16 vCPUs (AMD EPYC).", "Our DFT code, r²SCAN single point with density of states (8 atoms, 196 k-points, 1,568-point k-mesh for the density of states): 17 s on 4 vCPUs (Intel Xeon).", "Our DFT code, r²SCAN+SOC single point with density of states (8 atoms, 196 k-points, 1,568-point k-mesh for the density of states): 19 s on 16 vCPUs (AMD EPYC).", "Together these used 18 vCPU-minutes."]}}